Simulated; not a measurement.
{"formula": "Cs2TcBr5F", "space_group": "I4mm", "property": "magnetic ground state among collinear orders", "method": {"name": "r²SCAN+rVV10", "program": "dft", "known_error": "On insulators without a U in our tests, it told rightly whether a magnet has a net moment or is an antiferromagnet in 124 of 135, missed measured ordered moments by 0.4 μB on average, and gave an order to 9 of 22 that really have none. Its competing phases and elements may have used any of our builds. Put on one zero, their energies agreed within 0.13 meV per atom in nine of ten, but about one magnetic run in fifty ended in another state."}, "notes": ["The moments are spins alone, and a site's is that within a sphere whose radius is about 0.4 of its atom's shortest bond. That holds only a third to three quarters of a 4d or 5d ion's spin.", "A label such as Br1 counts that element's sites, in the structure's order.", "Without a U, the gap in r²SCAN+rVV10 of a compound with moments on an open d shell can be several times too narrow."], "caution": "Some of these results are doubtful; see the notes after them.", "values": {"magnetic_order": "antiferromagnetic", "kind_of_order_is_decided_in_this_method": true, "net_moment_μB_per_formula_unit": 0.0, "site_moments_μB": {"Tc": [1.62, -1.62], "Br1": [0.03, -0.03], "F": [0.11, -0.11]}, "list_of_orders": [{"order": "the ground state's order (spins opposed in all of the Tc–Tc pairs at 7.43 Å and half at 7.45 Å)", "energy_meV_per_magnetic_atom": -6.3}, {"order": "spins opposed in half of the Tc–Tc pairs at 7.43 Å and half at 7.45 Å", "energy_meV_per_magnetic_atom": -4.0}, {"order": "spins opposed in none of the Tc–Tc pairs at 7.43 Å and all at 7.45 Å", "energy_meV_per_magnetic_atom": -3.1}, {"order": "parallel spins", "energy_meV_per_magnetic_atom": 0}]}, "structure": {"cell": {"a": 7.429, "c": 10.566}, "sites": [["Cs", "4b", 0, 0.5, 0], ["Tc", "2a", 0, 0, 0.2491], ["Br", "2a", 0, 0, 0.0109], ["Br", "8c", 0.2403, 0.2403, 0.2513], ["F", "2a", 0, 0, 0.4322]], "relaxed_in": "r²SCAN+rVV10", "starting_structure": "a calculated one from the Alexandria database"}, "ground_state": {"method": "r²SCAN+rVV10", "program": "dft", "energy_above_hull_meV_per_atom": 35}, "notes_on_the_results": {"notes": ["By their coarse meshes of k-points, the list's energies can be several meV off.", "Spins are opposed in all of the Tc–Tc pairs at 7.43 Å and in half at 7.45 Å. The spins form alternating (110) layers, 5.3 Å apart. With its spins parallel, the net moment is 3.00 μB per formula unit, which counts the spin outside the spheres too.", "This is the lowest state found from five collinear starts. The list's distances and energies, per Tc, are from rougher runs with fewer k-points, on the structure relaxed from parallel spins. With the full k-points, and relaxed only where that promised a gain, this state lies 6.3 meV per Tc below parallel spins. Relaxing this order promised next to no gain, so its structure is the one to which the parallel start relaxed. The list leaves out the state without moments, which lies at +1632."]}}